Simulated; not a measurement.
{"material": "amorphous Ca₀.₇Y₀.₃O₀.₈₄N₀.₂₁ on GaN", "family": "amorphous insulators on GaN and silicon carbide", "design": {"channel": "GaN", "host": "Ca", "guest": "Y", "share": 0.3, "nitrogen": 0.2}, "what": "one periodic stack of amorphous Ca₀.₇Y₀.₃O₀.₈₄N₀.₂₁ and GaN(0001), with two interfaces", "formula": "Ca39Ga120Y17H18N133O54", "method": "Quenched from the melt with the learned potential PET-MAD, and partly relaxed in r²SCAN with the channel's inner planes held. The barriers use this stack's line-up, HSE06 edges for the channel, and dielectric-dependent PBE0 edges for the vibrating glass. The channel is two mirrored halves, whose backs are capped with hydrogen and face each other across a gap.", "check_against_measurements": {"summary": "Barriers for holes were compared with 18 photoemission values from three groups, mostly of simple oxides on GaN. A change of insulator within one group's values was 0.63 eV off, against 1.03 eV for predicting no change, but among the metal oxides alone it was hardly better than predicting no change. Barriers for electrons failed the same check (1.6 eV off, no better than no change), and oxynitrides, the interface's own dipole and the other properties are unchecked.", "properties": {"barrier for holes": {"bar": "missed, with an error in a change of 0.63 eV, where 0.5 was allowed and predicting no change gives 1.03", "least_change_taken_as_resolved": "0.65 eV"}}, "failed": {"barrier for electrons": "an error in a change of 1.63 eV, against a bar of 0.50 and 1.60 for predicting no change"}}, "known_limit": "Against 12 measured cases on GaN and SiC, ten of this method's conduction edges were within about 0.8 eV, as often high as low. MgO's was about 3 eV too low, and that of an oxide of Al and Ti 1.5 eV too high. So a change in the barrier for electrons between insulators was no better than predicting none.", "caveats": ["By our own rule, a cell is partly crystallised if its cations' strongest Bragg peak is over half a perfect crystal's. Glassy ones have 0.15 to 0.4 of it, and some lie between.", "The hybrid's gaps of these glasses can miss those of real films by about 2 eV either way. Silica's is 9.9 eV against a measured 8.9 (Afanas'ev and Stesmans, 2000), and MgO's barriers on GaN are 2.3 eV for holes and 0.1 for electrons, against a measured 1.2 and 2.8 (Supardan and colleagues, 2019)."], "quench_ps": 13.8, "partly_crystallised": false, "strongest_bragg_peak_of_the_cations": 0.298, "barriers_ev": {"electrons": 0.37, "holes": -0.57}, "r2scan_gap_at_one_k_point_ev": 0.287, "largest_force_left_ev_angstrom": 0.302, "structure_from_learned_potential": {"lattice_angstrom": [[9.567, 5.524, 0.0], [-9.567, 5.524, 0.0], [0.0, 0.0, 54.667]], "sites_fractional": [["Ga", 0.9804, 0.4882, 0.5145], ["Ga", 0.1585, 0.8167, 0.5151], ["Ga", 0.0268, 0.0115, 0.5147], ["Ga", 0.162, 0.3454, 0.5137], ["Ga", 0.3513, 0.6715, 0.5147], ["Ga", 0.3478, 0.1927, 0.5146], ["Ga", 0.4892, 0.4764, 0.5133], ["Ga", 0.6664, 0.8344, 0.5069], ["Ga", 0.4958, 0.0176, 0.5138], ["Ga", 0.6958, 0.3472, 0.5125], ["Ga", 0.8275, 0.6762, 0.5129], ["Ga", 0.8266, 0.1507, 0.5146], ["N", 0.1689, 0.6547, 0.5037], ["N", 0.321, 0.0018, 0.5035], ["N", 0.1764, 0.1836, 0.5018], ["N", 0.3353, 0.501, 0.5015], ["N", 0.5038, 0.8478, 0.5017], ["N", 0.52, 0.3318, 0.4993], ["N", 0.6526, 0.6592, 0.5016], ["N", 0.8442, 0.9946, 0.5018], ["N", 0.6711, 0.1671, 0.5015], ["N", 0.8414, 0.5208, 0.4991], ["N", 0.0033, 0.836, 0.5024], ["N", 0.9883, 0.3259, 0.5018], ["Ga", 0.1663, 0.6643, 0.4669], ["Ga", 0.3306, 0.0004, 0.4668], ["Ga", 0.1684, 0.1692, 0.466], ["Ga", 0.3333, 0.5, 0.4659], ["Ga", 0.4981, 0.8351, 0.4652], ["Ga", 0.5023, 0.3325, 0.4649], ["Ga", 0.665, 0.6633, 0.4651], ["Ga", 0.8372, 0.0019, 0.4654], ["Ga", 0.6672, 0.1669, 0.4659], ["Ga", 0.8341, 0.502, 0.4646], ["Ga", 0.0008, 0.8337, 0.4663], ["Ga", 0.9986, 0.3327, 0.4661], ["N", 0.0, 0.5, 0.454], ["N", 0.1667, 0.8333, 0.454], ["N", 0.0, 0.0, 0.454], ["N", 0.1667, 0.3333, 0.454], ["N", 0.3333, 0.6667, 0.454], ["N", 0.3333, 0.1667, 0.454], ["N", 0.5, 0.5, 0.454], ["N", 0.6667, 0.8333, 0.454], ["N", 0.5, 0.0, 0.454], ["N", 0.6667, 0.3333, 0.454], ["N", 0.8333, 0.6667, 0.454], ["N", 0.8333, 0.1667, 0.454], ["Ga", 0.0, 0.5, 0.4182], ["Ga", 0.1667, 0.8333, 0.4182], ["Ga", 0.0, 0.0, 0.4182], ["Ga", 0.1667, 0.3333, 0.4182], ["Ga", 0.3333, 0.6667, 0.4182], ["Ga", 0.3333, 0.1667, 0.4182], ["Ga", 0.5, 0.5, 0.4182], ["Ga", 0.6667, 0.8333, 0.4182], ["Ga", 0.5, 0.0, 0.4182], ["Ga", 0.6667, 0.3333, 0.4182], ["Ga", 0.8333, 0.6667, 0.4182], ["Ga", 0.8333, 0.1667, 0.4182], ["N", 0.1667, 0.6667, 0.4065], ["N", 0.3333, 1.0, 0.4065], ["N", 0.1667, 0.1667, 0.4065], ["N", 0.3333, 0.5, 0.4065], ["N", 0.5, 0.8333, 0.4065], ["N", 0.5, 0.3333, 0.4065], ["N", 0.6667, 0.6667, 0.4065], ["N", 0.8333, 1.0, 0.4065], ["N", 0.6667, 0.1667, 0.4065], ["N", 0.8333, 0.5, 0.4065], ["N", 0.0, 0.8333, 0.4065], ["N", 1.0, 0.3333, 0.4065], ["Ga", 0.1667, 0.6667, 0.3707], ["Ga", 0.3333, 1.0, 0.3707], ["Ga", 0.1667, 0.1667, 0.3707], ["Ga", 0.3333, 0.5, 0.3707], ["Ga", 0.5, 0.8333, 0.3707], ["Ga", 0.5, 0.3333, 0.3707], ["Ga", 0.6667, 0.6667, 0.3707], ["Ga", 0.8333, 1.0, 0.3707], ["Ga", 0.6667, 0.1667, 0.3707], ["Ga", 0.8333, 0.5, 0.3707], ["Ga", 0.0, 0.8333, 0.3707], ["Ga", 1.0, 0.3333, 0.3707], ["N", 0.0, 0.5, 0.359], ["N", 0.1667, 0.8333, 0.359], ["N", 0.0, 0.0, 0.359], ["N", 0.1667, 0.3333, 0.359], ["N", 0.3333, 0.6667, 0.359], ["N", 0.3333, 0.1667, 0.359], ["N", 0.5, 0.5, 0.359], ["N", 0.6667, 0.8333, 0.359], ["N", 0.5, 0.0, 0.359], ["N", 0.6667, 0.3333, 0.359], ["N", 0.8333, 0.6667, 0.359], ["N", 0.8333, 0.1667, 0.359], ["Ga", 0.0, 0.5, 0.3232], ["Ga", 0.1667, 0.8333, 0.3232], ["Ga", 0.0, 0.0, 0.3232], ["Ga", 0.1667, 0.3333, 0.3232], ["Ga", 0.3333, 0.6667, 0.3232], ["Ga", 0.3333, 0.1667, 0.3232], ["Ga", 0.5, 0.5, 0.3232], ["Ga", 0.6667, 0.8333, 0.3232], ["Ga", 0.5, 0.0, 0.3232], ["Ga", 0.6667, 0.3333, 0.3232], ["Ga", 0.8333, 0.6667, 0.3232], ["Ga", 0.8333, 0.1667, 0.3232], ["N", 0.1667, 0.6667, 0.3115], ["N", 0.3333, 1.0, 0.3115], ["N", 0.1667, 0.1667, 0.3115], ["N", 0.3333, 0.5, 0.3115], ["N", 0.5, 0.8333, 0.3115], ["N", 0.5, 0.3333, 0.3115], ["N", 0.6667, 0.6667, 0.3115], ["N", 0.8333, 1.0, 0.3115], ["N", 0.6667, 0.1667, 0.3115], ["N", 0.8333, 0.5, 0.3115], ["N", 0.0, 0.8333, 0.3115], ["N", 1.0, 0.3333, 0.3115], ["H", 0.3333, 1.0, 0.2928], ["H", 0.1667, 0.1667, 0.2928], ["H", 0.3333, 0.5, 0.2928], ["H", 0.5, 0.8333, 0.2928], ["H", 0.6667, 0.6667, 0.2928], ["H", 0.6667, 0.1667, 0.2928], ["H", 0.8333, 0.5, 0.2928], ["H", 0.0, 0.8333, 0.2928], ["H", 1.0, 0.3333, 0.2928], ["Ga", 0.999, 0.5264, 0.9996], ["Ga", 0.1484, 0.8331, 0.0004], ["Ga", 0.0193, 0.006, 0.9996], ["Ga", 0.1627, 0.3375, 0.9997], ["Ga", 0.3291, 0.6744, 0.997], ["Ga", 0.307, 0.1435, 0.0], ["Ga", 0.4971, 0.4948, 0.0007], ["Ga", 0.6738, 0.8389, 0.9988], ["Ga", 0.4914, 0.0021, 0.9969], ["Ga", 0.6712, 0.3362, 0.9993], ["Ga", 0.849, 0.6657, 0.0005], ["Ga", 0.8344, 0.1708, 0.0054], ["N", 0.1705, 0.6745, 0.0128], ["N", 0.3287, 0.9928, 0.0125], ["N", 0.1651, 0.1779, 0.0137], ["N", 0.3325, 0.5054, 0.0107], ["N", 0.5042, 0.8389, 0.0097], ["N", 0.4907, 0.3198, 0.0097], ["N", 0.6718, 0.6659, 0.0097], ["N", 0.8442, 0.0066, 0.0105], ["N", 0.6631, 0.1643, 0.0108], ["N", 0.8255, 0.4947, 0.0143], ["N", 0.992, 0.8377, 0.0146], ["N", 0.9978, 0.3465, 0.01], ["Ga", 0.1683, 0.6681, 0.0476], ["Ga", 0.3331, 0.9986, 0.0475], ["Ga", 0.1667, 0.168, 0.0483], ["Ga", 0.3332, 0.5017, 0.0467], ["Ga", 0.4995, 0.8339, 0.046], ["Ga", 0.4982, 0.3305, 0.0466], ["Ga", 0.6684, 0.6667, 0.0466], ["Ga", 0.8353, 0.9989, 0.0474], ["Ga", 0.6637, 0.1659, 0.0474], ["Ga", 0.8326, 0.4993, 0.0486], ["Ga", 0.9996, 0.8337, 0.0488], ["Ga", 0.0019, 0.3374, 0.0474], ["N", 0.0, 0.5, 0.0592], ["N", 0.1667, 0.8333, 0.0592], ["N", 0.0, 0.0, 0.0592], ["N", 0.1667, 0.3333, 0.0592], ["N", 0.3333, 0.6667, 0.0592], ["N", 0.3333, 0.1667, 0.0592], ["N", 0.5, 0.5, 0.0592], ["N", 0.6667, 0.8333, 0.0592], ["N", 0.5, 0.0, 0.0592], ["N", 0.6667, 0.3333, 0.0592], ["N", 0.8333, 0.6667, 0.0592], ["N", 0.8333, 0.1667, 0.0592], ["Ga", 0.0, 0.5, 0.095], ["Ga", 0.1667, 0.8333, 0.095], ["Ga", 0.0, 0.0, 0.095], ["Ga", 0.1667, 0.3333, 0.095], ["Ga", 0.3333, 0.6667, 0.095], ["Ga", 0.3333, 0.1667, 0.095], ["Ga", 0.5, 0.5, 0.095], ["Ga", 0.6667, 0.8333, 0.095], ["Ga", 0.5, 0.0, 0.095], ["Ga", 0.6667, 0.3333, 0.095], ["Ga", 0.8333, 0.6667, 0.095], ["Ga", 0.8333, 0.1667, 0.095], ["N", 0.1667, 0.6667, 0.1067], ["N", 0.3333, 1.0, 0.1067], ["N", 0.1667, 0.1667, 0.1067], ["N", 0.3333, 0.5, 0.1067], ["N", 0.5, 0.8333, 0.1067], ["N", 0.5, 0.3333, 0.1067], ["N", 0.6667, 0.6667, 0.1067], ["N", 0.8333, 1.0, 0.1067], ["N", 0.6667, 0.1667, 0.1067], ["N", 0.8333, 0.5, 0.1067], ["N", 0.0, 0.8333, 0.1067], ["N", 1.0, 0.3333, 0.1067], ["Ga", 0.1667, 0.6667, 0.1425], ["Ga", 0.3333, 1.0, 0.1425], ["Ga", 0.1667, 0.1667, 0.1425], ["Ga", 0.3333, 0.5, 0.1425], ["Ga", 0.5, 0.8333, 0.1425], ["Ga", 0.5, 0.3333, 0.1425], ["Ga", 0.6667, 0.6667, 0.1425], ["Ga", 0.8333, 1.0, 0.1425], ["Ga", 0.6667, 0.1667, 0.1425], ["Ga", 0.8333, 0.5, 0.1425], ["Ga", 0.0, 0.8333, 0.1425], ["Ga", 1.0, 0.3333, 0.1425], ["N", 0.0, 0.5, 0.1542], ["N", 0.1667, 0.8333, 0.1542], ["N", 0.0, 0.0, 0.1542], ["N", 0.1667, 0.3333, 0.1542], ["N", 0.3333, 0.6667, 0.1542], ["N", 0.3333, 0.1667, 0.1542], ["N", 0.5, 0.5, 0.1542], ["N", 0.6667, 0.8333, 0.1542], ["N", 0.5, 0.0, 0.1542], ["N", 0.6667, 0.3333, 0.1542], ["N", 0.8333, 0.6667, 0.1542], ["N", 0.8333, 0.1667, 0.1542], ["Ga", 0.0, 0.5, 0.19], ["Ga", 0.1667, 0.8333, 0.19], ["Ga", 0.0, 0.0, 0.19], ["Ga", 0.1667, 0.3333, 0.19], ["Ga", 0.3333, 0.6667, 0.19], ["Ga", 0.3333, 0.1667, 0.19], ["Ga", 0.5, 0.5, 0.19], ["Ga", 0.6667, 0.8333, 0.19], ["Ga", 0.5, 0.0, 0.19], ["Ga", 0.6667, 0.3333, 0.19], ["Ga", 0.8333, 0.6667, 0.19], ["Ga", 0.8333, 0.1667, 0.19], ["N", 0.1667, 0.6667, 0.2017], ["N", 0.3333, 1.0, 0.2017], ["N", 0.1667, 0.1667, 0.2017], ["N", 0.3333, 0.5, 0.2017], ["N", 0.5, 0.8333, 0.2017], ["N", 0.5, 0.3333, 0.2017], ["N", 0.6667, 0.6667, 0.2017], ["N", 0.8333, 1.0, 0.2017], ["N", 0.6667, 0.1667, 0.2017], ["N", 0.8333, 0.5, 0.2017], ["N", 0.0, 0.8333, 0.2017], ["N", 1.0, 0.3333, 0.2017], ["H", 0.3333, 1.0, 0.2204], ["H", 0.1667, 0.1667, 0.2204], ["H", 0.3333, 0.5, 0.2204], ["H", 0.5, 0.8333, 0.2204], ["H", 0.6667, 0.6667, 0.2204], ["H", 0.6667, 0.1667, 0.2204], ["H", 0.8333, 0.5, 0.2204], ["H", 0.0, 0.8333, 0.2204], ["H", 1.0, 0.3333, 0.2204], ["O", 0.4293, 0.6993, 0.5466], ["Y", 0.3191, 0.7686, 0.6723], ["O", 0.4565, 0.3816, 0.8059], ["Ca", 0.8919, 0.9111, 0.5675], ["N", 0.2524, 0.6495, 0.6354], ["N", 0.9475, 0.6734, 0.7532], ["Ca", 0.5707, 0.2745, 0.5646], ["Ca", 0.6737, 0.6626, 0.9495], ["N", 0.0072, 0.5003, 0.5922], ["Ca", 0.5678, 0.9306, 0.5651], ["Y", 0.2941, 0.0718, 0.6723], ["N", 0.987, 0.6644, 0.9758], ["Ca", 0.5094, 0.4904, 0.9024], ["Ca", 0.1488, 0.072, 0.6168], ["N", 0.3064, 0.6781, 0.9628], ["Y", 0.3636, 0.4409, 0.6749], ["O", 0.0473, 0.4345, 0.7341], ["Ca", 0.493, 0.2741, 0.952], ["Ca", 0.0597, 0.0922, 0.7219], ["Ca", 0.7702, 0.525, 0.778], ["N", 0.8245, 0.3982, 0.5424], ["Y", 0.8271, 0.4021, 0.7277], ["O", 0.5769, 0.021, 0.7506], ["Ca", 0.2032, 0.8894, 0.7708], ["O", 0.4995, 0.8601, 0.7011], ["Ca", 0.5972, 0.5497, 0.8299], ["O", 0.0454, 0.6968, 0.9156], ["N", 0.681, 0.4828, 0.592], ["O", 0.9765, 0.8019, 0.5954], ["Y", 0.0135, 0.7875, 0.8202], ["O", 0.7992, 0.7026, 0.546], ["Ca", 0.1811, 0.7955, 0.9497], ["Y", 0.2891, 0.1851, 0.7913], ["Ca", 0.642, 0.0611, 0.6767], ["O", 0.2608, 0.2887, 0.7602], ["O", 0.0025, 0.7515, 0.8599], ["O", 0.2904, 0.2477, 0.6445], ["O", 0.7197, 0.1828, 0.5925], ["O", 0.6971, 0.8557, 0.9656], ["O", 0.3468, 0.4635, 0.5931], ["Y", 0.2338, 0.2699, 0.5671], ["O", 0.1305, 0.3709, 0.5474], ["O", 0.1961, 0.4861, 0.7881], ["O", 0.1453, 0.3139, 0.966], ["O", 0.6189, 0.6272, 0.8695], ["Ca", 0.7844, 0.0403, 0.6104], ["Ca", 0.7651, 0.6771, 0.619], ["Ca", 0.2478, 0.6158, 0.8222], ["N", 0.5824, 0.7286, 0.759], ["Y", 0.5203, 0.7508, 0.8594], ["O", 0.7039, 0.366, 0.9662], ["Ca", 0.7434, 0.4233, 0.6718], ["O", 0.1535, 0.9723, 0.7369], ["Ca", 0.2366, 0.6378, 0.5692], ["O", 0.5821, 0.2657, 0.6342], ["O", 0.4348, 0.0007, 0.6618], ["O", 0.3083, 0.6776, 0.8639], ["O", 0.4323, 0.1641, 0.7017], ["O", 0.4726, 0.0231, 0.9634], ["O", 0.4809, 0.5078, 0.7081], ["O", 0.1906, 0.2552, 0.6943], ["Ca", 0.4521, 0.8409, 0.7749], ["Ca", 0.8496, 0.6878, 0.8898], ["O", 0.3972, 0.0813, 0.782], ["O", 0.2681, 0.5608, 0.6877], ["Ca", 0.4083, 0.3008, 0.7282], ["O", 0.2198, 0.9375, 0.6327], ["N", 0.5111, 0.7152, 0.8213], ["O", 0.2814, 0.7581, 0.7482], ["O", 0.8288, 0.5632, 0.7038], ["Ca", 0.0368, 0.2893, 0.7657], ["Y", 0.0115, 0.7683, 0.7149], ["Ca", 0.2633, 0.9602, 0.5675], ["O", 0.715, 0.5434, 0.9195], ["Ca", 0.157, 0.7288, 0.8804], ["O", 0.8714, 0.8579, 0.7184], ["N", 0.8127, 0.2835, 0.6917], ["O", 0.1955, 0.8518, 0.6897], ["Ca", 0.875, 0.5179, 0.9411], ["N", 0.1644, 0.0139, 0.9741], ["Y", 0.4646, 0.3696, 0.6181], ["Ca", 0.1576, 0.429, 0.6167], ["N", 0.4252, 0.3569, 0.5428], ["Y", 0.9053, 0.6087, 0.5675], ["Y", 0.78, 0.3851, 0.6137], ["Y", 0.3268, 0.4989, 0.9485], ["O", 0.4918, 0.4806, 0.967], ["Ca", 0.3871, 0.6504, 0.7233], ["O", 0.6822, 0.8197, 0.5913], ["Ca", 0.5175, 0.853, 0.948], ["Ca", 0.6995, 0.814, 0.7954], ["Y", 0.4597, 0.0255, 0.6231], ["O", 0.1275, 0.7536, 0.5484], ["O", 0.5017, 0.6538, 0.925], ["O", 0.8793, 0.5723, 0.6387], ["Y", 0.0847, 0.5811, 0.7674], ["O", 0.6089, 0.9521, 0.6354], ["O", 0.0979, 0.0439, 0.5476], ["Ca", 0.6177, 0.2052, 0.7707], ["O", 0.0243, 0.1756, 0.5968], ["O", 0.0862, 0.9767, 0.7971], ["Y", 0.0949, 0.7074, 0.6225], ["O", 0.5336, 0.5595, 0.6405], ["N", 0.1459, 0.7219, 0.8027], ["O", 0.6297, 0.3904, 0.7466], ["Ca", 0.9445, 0.889, 0.7612], ["O", 0.8561, 0.3757, 0.7723], ["O", 0.3749, 0.8632, 0.5906], ["O", 0.8022, 0.0832, 0.5473], ["O", 0.9112, 0.069, 0.7539], ["O", 0.34, 0.1707, 0.5905], ["O", 0.3398, 0.3102, 0.9263], ["Ca", 0.1419, 0.1502, 0.9442], ["Ca", 0.393, 0.9684, 0.723], ["Ca", 0.4024, 0.5075, 0.7792], ["O", 0.7911, 0.682, 0.8079], ["Ca", 0.5588, 0.5926, 0.5664], ["O", 0.4808, 0.0537, 0.5468], ["Ca", 0.0559, 0.3694, 0.696], ["Ca", 0.4796, 0.7217, 0.6206], ["Y", 0.9164, 0.2908, 0.5668], ["Ca", 0.7048, 0.9397, 0.7331], ["Ca", 0.688, 0.6223, 0.7268]]}, "structure_after_r2scan": {"lattice_angstrom": [[9.567, 5.524, 0.0], [-9.567, 5.524, 0.0], [0.0, 0.0, 54.667]], "sites_fractional": [["Ga", 0.9793, 0.4853, 0.5146], ["Ga", 0.1566, 0.8137, 0.5149], ["Ga", 0.025, 0.009, 0.5147], ["Ga", 0.1605, 0.3416, 0.5138], ["Ga", 0.3504, 0.6691, 0.5148], ["Ga", 0.3471, 0.1907, 0.5149], ["Ga", 0.4877, 0.4734, 0.5135], ["Ga", 0.6662, 0.8331, 0.5077], ["Ga", 0.4945, 0.0134, 0.5139], ["Ga", 0.6954, 0.3443, 0.5126], ["Ga", 0.8264, 0.6732, 0.513], ["Ga", 0.8246, 0.1478, 0.5144], ["N", 0.1684, 0.6527, 0.5035], ["N", 0.3201, 0.9994, 0.5035], ["N", 0.1756, 0.1809, 0.5018], ["N", 0.3342, 0.4984, 0.5017], ["N", 0.503, 0.8452, 0.5017], ["N", 0.5197, 0.3303, 0.4994], ["N", 0.6519, 0.6575, 0.5018], ["N", 0.8437, 0.9928, 0.5015], ["N", 0.6692, 0.1642, 0.5013], ["N", 0.8406, 0.5185, 0.4991], ["N", 0.0017, 0.8335, 0.5023], ["N", 0.9875, 0.3237, 0.5018], ["Ga", 0.1663, 0.6638, 0.467], ["Ga", 0.3304, 0.0003, 0.467], ["Ga", 0.1683, 0.169, 0.4662], ["Ga", 0.3331, 0.4997, 0.4661], ["Ga", 0.4984, 0.8351, 0.4655], ["Ga", 0.5024, 0.3324, 0.465], ["Ga", 0.6646, 0.6632, 0.4655], ["Ga", 0.8369, 0.0013, 0.4655], ["Ga", 0.6668, 0.1665, 0.4659], ["Ga", 0.8342, 0.502, 0.4648], ["Ga", 0.0006, 0.8335, 0.4664], ["Ga", 0.9984, 0.3324, 0.4662], ["N", 0.0, 0.5, 0.454], ["N", 0.1667, 0.8333, 0.454], ["N", 0.0, 0.0, 0.454], ["N", 0.1667, 0.3333, 0.454], ["N", 0.3333, 0.6667, 0.454], ["N", 0.3333, 0.1667, 0.454], ["N", 0.5, 0.5, 0.454], ["N", 0.6667, 0.8333, 0.454], ["N", 0.5, 0.0, 0.454], ["N", 0.6667, 0.3333, 0.454], ["N", 0.8333, 0.6667, 0.454], ["N", 0.8333, 0.1667, 0.454], ["Ga", 0.0, 0.5, 0.4182], ["Ga", 0.1667, 0.8333, 0.4182], ["Ga", 0.0, 0.0, 0.4182], ["Ga", 0.1667, 0.3333, 0.4182], ["Ga", 0.3333, 0.6667, 0.4182], ["Ga", 0.3333, 0.1667, 0.4182], ["Ga", 0.5, 0.5, 0.4182], ["Ga", 0.6667, 0.8333, 0.4182], ["Ga", 0.5, 0.0, 0.4182], ["Ga", 0.6667, 0.3333, 0.4182], ["Ga", 0.8333, 0.6667, 0.4182], ["Ga", 0.8333, 0.1667, 0.4182], ["N", 0.1667, 0.6667, 0.4065], ["N", 0.3333, 1.0, 0.4065], ["N", 0.1667, 0.1667, 0.4065], ["N", 0.3333, 0.5, 0.4065], ["N", 0.5, 0.8333, 0.4065], ["N", 0.5, 0.3333, 0.4065], ["N", 0.6667, 0.6667, 0.4065], ["N", 0.8333, 1.0, 0.4065], ["N", 0.6667, 0.1667, 0.4065], ["N", 0.8333, 0.5, 0.4065], ["N", 0.0, 0.8333, 0.4065], ["N", 1.0, 0.3333, 0.4065], ["Ga", 0.1667, 0.6667, 0.3707], ["Ga", 0.3333, 1.0, 0.3707], ["Ga", 0.1667, 0.1667, 0.3707], ["Ga", 0.3333, 0.5, 0.3707], ["Ga", 0.5, 0.8333, 0.3707], ["Ga", 0.5, 0.3333, 0.3707], ["Ga", 0.6667, 0.6667, 0.3707], ["Ga", 0.8333, 1.0, 0.3707], ["Ga", 0.6667, 0.1667, 0.3707], ["Ga", 0.8333, 0.5, 0.3707], ["Ga", 0.0, 0.8333, 0.3707], ["Ga", 1.0, 0.3333, 0.3707], ["N", 0.0, 0.5, 0.359], ["N", 0.1667, 0.8333, 0.359], ["N", 0.0, 0.0, 0.359], ["N", 0.1667, 0.3333, 0.359], ["N", 0.3333, 0.6667, 0.359], ["N", 0.3333, 0.1667, 0.359], ["N", 0.5, 0.5, 0.359], ["N", 0.6667, 0.8333, 0.359], ["N", 0.5, 0.0, 0.359], ["N", 0.6667, 0.3333, 0.359], ["N", 0.8333, 0.6667, 0.359], ["N", 0.8333, 0.1667, 0.359], ["Ga", 0.0, 0.5, 0.3232], ["Ga", 0.1667, 0.8333, 0.3232], ["Ga", 0.0, 0.0, 0.3232], ["Ga", 0.1667, 0.3333, 0.3232], ["Ga", 0.3333, 0.6667, 0.3232], ["Ga", 0.3333, 0.1667, 0.3232], ["Ga", 0.5, 0.5, 0.3232], ["Ga", 0.6667, 0.8333, 0.3232], ["Ga", 0.5, 0.0, 0.3232], ["Ga", 0.6667, 0.3333, 0.3232], ["Ga", 0.8333, 0.6667, 0.3232], ["Ga", 0.8333, 0.1667, 0.3232], ["N", 0.1667, 0.6667, 0.3115], ["N", 0.3333, 1.0, 0.3115], ["N", 0.1667, 0.1667, 0.3115], ["N", 0.3333, 0.5, 0.3115], ["N", 0.5, 0.8333, 0.3115], ["N", 0.5, 0.3333, 0.3115], ["N", 0.6667, 0.6667, 0.3115], ["N", 0.8333, 1.0, 0.3115], ["N", 0.6667, 0.1667, 0.3115], ["N", 0.8333, 0.5, 0.3115], ["N", 0.0, 0.8333, 0.3115], ["N", 1.0, 0.3333, 0.3115], ["H", 0.3333, 1.0, 0.2928], ["H", 0.1667, 0.1667, 0.2928], ["H", 0.3333, 0.5, 0.2928], ["H", 0.5, 0.8333, 0.2928], ["H", 0.6667, 0.6667, 0.2928], ["H", 0.6667, 0.1667, 0.2928], ["H", 0.8333, 0.5, 0.2928], ["H", 0.0, 0.8333, 0.2928], ["H", 1.0, 0.3333, 0.2928], ["Ga", 0.9971, 0.5258, 0.9993], ["Ga", 0.1527, 0.8405, 0.0001], ["Ga", 0.0177, 0.0034, 0.9999], ["Ga", 0.1623, 0.3354, 0.9998], ["Ga", 0.3268, 0.6722, 0.9969], ["Ga", 0.3099, 0.1446, 0.9998], ["Ga", 0.4978, 0.4952, 0.0007], ["Ga", 0.673, 0.837, 0.9986], ["Ga", 0.4921, 0.9999, 0.9969], ["Ga", 0.6691, 0.3323, 0.9996], ["Ga", 0.8483, 0.6634, 0.0003], ["Ga", 0.8346, 0.1707, 0.0054], ["N", 0.1687, 0.6766, 0.0122], ["N", 0.3317, 0.9954, 0.0127], ["N", 0.1652, 0.1756, 0.0135], ["N", 0.3322, 0.5037, 0.0105], ["N", 0.5031, 0.836, 0.0097], ["N", 0.4913, 0.3209, 0.0097], ["N", 0.6721, 0.6654, 0.0097], ["N", 0.8432, 0.0054, 0.0103], ["N", 0.6629, 0.1621, 0.0111], ["N", 0.8243, 0.4927, 0.0143], ["N", 0.9919, 0.8349, 0.0145], ["N", 0.9985, 0.3463, 0.0099], ["Ga", 0.168, 0.6686, 0.0473], ["Ga", 0.3335, 0.9989, 0.0476], ["Ga", 0.1669, 0.1678, 0.0482], ["Ga", 0.3331, 0.5015, 0.0467], ["Ga", 0.4994, 0.8337, 0.0459], ["Ga", 0.4982, 0.3305, 0.0465], ["Ga", 0.6686, 0.6667, 0.0465], ["Ga", 0.8351, 0.9987, 0.0474], ["Ga", 0.6635, 0.1655, 0.0475], ["Ga", 0.8324, 0.4992, 0.0486], ["Ga", 0.9995, 0.8332, 0.0488], ["Ga", 0.0019, 0.3376, 0.0473], ["N", 0.0, 0.5, 0.0592], ["N", 0.1667, 0.8333, 0.0592], ["N", 0.0, 0.0, 0.0592], ["N", 0.1667, 0.3333, 0.0592], ["N", 0.3333, 0.6667, 0.0592], ["N", 0.3333, 0.1667, 0.0592], ["N", 0.5, 0.5, 0.0592], ["N", 0.6667, 0.8333, 0.0592], ["N", 0.5, 0.0, 0.0592], ["N", 0.6667, 0.3333, 0.0592], ["N", 0.8333, 0.6667, 0.0592], ["N", 0.8333, 0.1667, 0.0592], ["Ga", 0.0, 0.5, 0.095], ["Ga", 0.1667, 0.8333, 0.095], ["Ga", 0.0, 0.0, 0.095], ["Ga", 0.1667, 0.3333, 0.095], ["Ga", 0.3333, 0.6667, 0.095], ["Ga", 0.3333, 0.1667, 0.095], ["Ga", 0.5, 0.5, 0.095], ["Ga", 0.6667, 0.8333, 0.095], ["Ga", 0.5, 0.0, 0.095], ["Ga", 0.6667, 0.3333, 0.095], ["Ga", 0.8333, 0.6667, 0.095], ["Ga", 0.8333, 0.1667, 0.095], ["N", 0.1667, 0.6667, 0.1067], ["N", 0.3333, 1.0, 0.1067], ["N", 0.1667, 0.1667, 0.1067], ["N", 0.3333, 0.5, 0.1067], ["N", 0.5, 0.8333, 0.1067], ["N", 0.5, 0.3333, 0.1067], ["N", 0.6667, 0.6667, 0.1067], ["N", 0.8333, 1.0, 0.1067], ["N", 0.6667, 0.1667, 0.1067], ["N", 0.8333, 0.5, 0.1067], ["N", 0.0, 0.8333, 0.1067], ["N", 1.0, 0.3333, 0.1067], ["Ga", 0.1667, 0.6667, 0.1425], ["Ga", 0.3333, 1.0, 0.1425], ["Ga", 0.1667, 0.1667, 0.1425], ["Ga", 0.3333, 0.5, 0.1425], ["Ga", 0.5, 0.8333, 0.1425], ["Ga", 0.5, 0.3333, 0.1425], ["Ga", 0.6667, 0.6667, 0.1425], ["Ga", 0.8333, 1.0, 0.1425], ["Ga", 0.6667, 0.1667, 0.1425], ["Ga", 0.8333, 0.5, 0.1425], ["Ga", 0.0, 0.8333, 0.1425], ["Ga", 1.0, 0.3333, 0.1425], ["N", 0.0, 0.5, 0.1542], ["N", 0.1667, 0.8333, 0.1542], ["N", 0.0, 0.0, 0.1542], ["N", 0.1667, 0.3333, 0.1542], ["N", 0.3333, 0.6667, 0.1542], ["N", 0.3333, 0.1667, 0.1542], ["N", 0.5, 0.5, 0.1542], ["N", 0.6667, 0.8333, 0.1542], ["N", 0.5, 0.0, 0.1542], ["N", 0.6667, 0.3333, 0.1542], ["N", 0.8333, 0.6667, 0.1542], ["N", 0.8333, 0.1667, 0.1542], ["Ga", 0.0, 0.5, 0.19], ["Ga", 0.1667, 0.8333, 0.19], ["Ga", 0.0, 0.0, 0.19], ["Ga", 0.1667, 0.3333, 0.19], ["Ga", 0.3333, 0.6667, 0.19], ["Ga", 0.3333, 0.1667, 0.19], ["Ga", 0.5, 0.5, 0.19], ["Ga", 0.6667, 0.8333, 0.19], ["Ga", 0.5, 0.0, 0.19], ["Ga", 0.6667, 0.3333, 0.19], ["Ga", 0.8333, 0.6667, 0.19], ["Ga", 0.8333, 0.1667, 0.19], ["N", 0.1667, 0.6667, 0.2017], ["N", 0.3333, 1.0, 0.2017], ["N", 0.1667, 0.1667, 0.2017], ["N", 0.3333, 0.5, 0.2017], ["N", 0.5, 0.8333, 0.2017], ["N", 0.5, 0.3333, 0.2017], ["N", 0.6667, 0.6667, 0.2017], ["N", 0.8333, 1.0, 0.2017], ["N", 0.6667, 0.1667, 0.2017], ["N", 0.8333, 0.5, 0.2017], ["N", 0.0, 0.8333, 0.2017], ["N", 1.0, 0.3333, 0.2017], ["H", 0.3333, 1.0, 0.2204], ["H", 0.1667, 0.1667, 0.2204], ["H", 0.3333, 0.5, 0.2204], ["H", 0.5, 0.8333, 0.2204], ["H", 0.6667, 0.6667, 0.2204], ["H", 0.6667, 0.1667, 0.2204], ["H", 0.8333, 0.5, 0.2204], ["H", 0.0, 0.8333, 0.2204], ["H", 1.0, 0.3333, 0.2204], ["O", 0.4277, 0.6961, 0.5467], ["Y", 0.3164, 0.7388, 0.6722], ["O", 0.4626, 0.3608, 0.8052], ["Ca", 0.8914, 0.9003, 0.5683], ["N", 0.2487, 0.6378, 0.6346], ["N", 0.9441, 0.6179, 0.7526], ["Ca", 0.5688, 0.2669, 0.5644], ["Ca", 0.6752, 0.6615, 0.9484], ["N", 0.0039, 0.4897, 0.5915], ["Ca", 0.5649, 0.9277, 0.5664], ["Y", 0.2866, 0.0395, 0.6741], ["N", 0.9759, 0.6546, 0.9746], ["Ca", 0.4954, 0.4861, 0.9004], ["Ca", 0.1469, 0.065, 0.618], ["N", 0.3019, 0.67, 0.9625], ["Y", 0.3711, 0.413, 0.6745], ["O", 0.0383, 0.376, 0.7371], ["Ca", 0.5115, 0.3028, 0.948], ["Ca", 0.1003, 0.0791, 0.7313], ["Ca", 0.7694, 0.4826, 0.7794], ["N", 0.8236, 0.3921, 0.542], ["Y", 0.8367, 0.3849, 0.7282], ["O", 0.5769, 0.9757, 0.7509], ["Ca", 0.2293, 0.856, 0.7762], ["O", 0.49, 0.8279, 0.7012], ["Ca", 0.6026, 0.5397, 0.8274], ["O", 0.033, 0.6602, 0.9151], ["N", 0.6768, 0.4708, 0.5919], ["O", 0.9744, 0.7901, 0.5951], ["Y", 0.0154, 0.7497, 0.8218], ["O", 0.7968, 0.6941, 0.5462], ["Ca", 0.1713, 0.7767, 0.9494], ["Y", 0.3027, 0.1536, 0.7923], ["Ca", 0.6117, 0.0629, 0.6847], ["O", 0.2736, 0.2382, 0.7587], ["O", 0.9925, 0.6997, 0.8609], ["O", 0.288, 0.2363, 0.6449], ["O", 0.7192, 0.1714, 0.592], ["O", 0.6946, 0.8498, 0.9652], ["O", 0.3471, 0.4562, 0.5935], ["Y", 0.2305, 0.2634, 0.5678], ["O", 0.1278, 0.3616, 0.5472], ["O", 0.1885, 0.4306, 0.7893], ["O", 0.1473, 0.3096, 0.966], ["O", 0.6248, 0.6166, 0.868], ["Ca", 0.7811, 0.0286, 0.6114], ["Ca", 0.7637, 0.665, 0.6192], ["Ca", 0.25, 0.5706, 0.8219], ["N", 0.5835, 0.6875, 0.7576], ["Y", 0.5262, 0.74, 0.8573], ["O", 0.7027, 0.3511, 0.9666], ["Ca", 0.7691, 0.4214, 0.6712], ["O", 0.1689, 0.9287, 0.7421], ["Ca", 0.2346, 0.6349, 0.5698], ["O", 0.5793, 0.2498, 0.6339], ["O", 0.4245, 0.9679, 0.6615], ["O", 0.3117, 0.6381, 0.864], ["O", 0.4488, 0.116, 0.7026], ["O", 0.4707, 0.0084, 0.9636], ["O", 0.4945, 0.4796, 0.7072], ["O", 0.2198, 0.2071, 0.6978], ["Ca", 0.4646, 0.795, 0.7755], ["Ca", 0.8361, 0.6453, 0.8888], ["O", 0.4163, 0.0518, 0.7872], ["O", 0.2655, 0.5213, 0.6877], ["Ca", 0.4265, 0.27, 0.7257], ["O", 0.2057, 0.9252, 0.6354], ["N", 0.5197, 0.7037, 0.8194], ["O", 0.2855, 0.7111, 0.7508], ["O", 0.8365, 0.5464, 0.7037], ["Ca", 0.9961, 0.238, 0.7714], ["Y", 0.017, 0.7424, 0.7168], ["Ca", 0.2566, 0.954, 0.5672], ["O", 0.6892, 0.5067, 0.9201], ["Ca", 0.1441, 0.6689, 0.8805], ["O", 0.89, 0.84, 0.7232], ["N", 0.826, 0.2725, 0.6925], ["O", 0.1969, 0.8236, 0.6915], ["Ca", 0.8672, 0.499, 0.9419], ["N", 0.1623, 0.0054, 0.9746], ["Y", 0.4629, 0.3543, 0.6181], ["Ca", 0.1519, 0.4185, 0.6169], ["N", 0.4213, 0.3486, 0.5426], ["Y", 0.9038, 0.5996, 0.5676], ["Y", 0.7773, 0.3729, 0.6132], ["Y", 0.3255, 0.4949, 0.9483], ["O", 0.4954, 0.4835, 0.9667], ["Ca", 0.4019, 0.6239, 0.7221], ["O", 0.6824, 0.8057, 0.591], ["Ca", 0.5136, 0.8466, 0.9477], ["Ca", 0.7162, 0.801, 0.7921], ["Y", 0.4536, 0.0066, 0.6235], ["O", 0.122, 0.7469, 0.5479], ["O", 0.502, 0.6509, 0.9242], ["O", 0.8795, 0.5619, 0.6378], ["Y", 0.0885, 0.5416, 0.7681], ["O", 0.5912, 0.9249, 0.631], ["O", 0.0945, 0.0382, 0.5474], ["Ca", 0.6196, 0.1647, 0.7693], ["O", 0.0232, 0.1689, 0.5964], ["O", 0.1099, 0.9429, 0.8001], ["Y", 0.0957, 0.7011, 0.6222], ["O", 0.531, 0.5405, 0.6413], ["N", 0.1376, 0.6718, 0.8047], ["O", 0.6361, 0.3556, 0.7466], ["Ca", 0.9585, 0.8389, 0.7651], ["O", 0.8498, 0.3286, 0.7758], ["O", 0.3573, 0.8545, 0.5901], ["O", 0.7945, 0.0763, 0.5466], ["O", 0.8949, 0.0074, 0.7643], ["O", 0.333, 0.1613, 0.5908], ["O", 0.3334, 0.311, 0.9253], ["Ca", 0.1471, 0.146, 0.9449], ["Ca", 0.3783, 0.9173, 0.7254], ["Ca", 0.3948, 0.4615, 0.7759], ["O", 0.8038, 0.6659, 0.8054], ["Ca", 0.5579, 0.5858, 0.5669], ["O", 0.4774, 0.0465, 0.5468], ["Ca", 0.0595, 0.3277, 0.6986], ["Ca", 0.4743, 0.6978, 0.6204], ["Y", 0.9146, 0.2818, 0.567], ["Ca", 0.7214, 0.9075, 0.7349], ["Ca", 0.6937, 0.593, 0.7282]]}, "definitions": "The barrier for holes is the channel's valence edge less the insulator's, and that for electrons is the insulator's conduction edge less the channel's. By our own rule, the glass's valence edge passes over one filled level for every 20 anions, which in oxides usually puts it 0.2 to 0.7 eV under the highest, and with nitrogen can put it further. Its conduction edge passes over up to as many empty levels that are spread over fewer than ten atoms.", "run_times": ["r²SCAN and HSE06 on the channel's crystal (4 atoms): 11 s on 16 vCPUs (Intel Xeon).", "melt, quench and vibrations of the glass with PET-MAD, 6 runs (108 atoms): 2,046 to 4,787 s each on 4 vCPUs (AMD EPYC).", "r²SCAN relaxation of the glass in the DFT code, 6 runs (108 atoms): 193 to 735 s each on 16 vCPUs (Intel Xeon).", "levels of the glass in the DFT code, once with HSE06 and twice with dielectric-dependent PBE0, 6 runs (108 atoms): 384 to 557 s each on 16 vCPUs (Intel Xeon).", "melt and quench of the insulator on the channel with PET-MAD, 10 runs (291 atoms): 634 to 2,072 s each on 16 vCPUs (AMD EPYC, Intel Xeon).", "r²SCAN relaxation of the stack in the DFT code, 10 runs (381 atoms): 616 to 2,050 s each on 16 vCPUs (AMD EPYC, Intel Xeon)."]}